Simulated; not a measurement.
{"formula": "ZrCr2", "space_group": "Fd-3m", "property": "the elastic constants, and the bulk, shear and Young's moduli", "method": {"name": "small strains, starting from the crystal as relaxed in rev-vdW-DF2", "program": "VASP 6.6.1", "run_in": "rev-vdW-DF2", "as_run": ["VASP strained the relaxed crystal, in rev-vdW-DF2."], "in_general": "The cell is strained slightly along each independent direction, its atoms are relaxed, and the elastic constants are read from the stresses, in the ground state's own method and magnetic order. The moduli are Hill's means for a dense polycrystal at 0 K. They say how a perfect crystal gives at first, and nothing of when it yields or breaks. Our DFT code, VASP or ABINIT gives the forces and stresses, and our own scripts fit the constants to them. Outside our DFT code they also relax the atoms, and they correct VASP's stress for its cutoff."}, "notes": ["VASP strained the relaxed crystal, in rev-vdW-DF2."], "structure": {"origin_choice": 2, "cell": {"a": 7.091}, "sites": [["Zr", "8a", 0.125, 0.125, 0.125], ["Cr", "16d", 0.5, 0.5, 0.5]], "relaxed_in": "rev-vdW-DF2", "starting_structure": "a measured one from the Crystallography Open Database"}, "values": {"bulk_modulus_in_GPa": 187, "shear_modulus_in_GPa": 53, "Young's_modulus_in_GPa": 145}, "notes_on_the_results": {"notes": ["Elastic constants in GPa (atoms relaxed under strains of about 2%): C₁₁ = 253, C₁₂ = 154, C₄₄ = 55.3.", "A polycrystal, by Hill's mean: bulk modulus 187 GPa, shear modulus 52.8 GPa, Young's modulus 145 GPa, Poisson's ratio 0.37."]}, "run_times": {"this_calculation": ["The learned potential PET-OMat, finite-difference Hessian to precondition DFT's relaxation, 2 runs (6 atoms): 7 s each on 4 vCPUs (Intel Xeon).", "VASP, rev-vdW-DF2 relaxation in a fixed cell for the elastic constants, 2 runs (6 atoms, 14×14×14 k-mesh, 3 steps): 12 to 13 min each on 16 vCPUs.", "Together these used 6.6 vCPU-hours."]}}